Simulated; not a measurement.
{"fragment": "CH3C(CH)NC", "formula": "C4H4N", "face": "Ni(111)", "about": "Part of a network of reactions for the thermal atomic layer deposition of Ni on itself. The slab was cut from the crystal at rev-vdW-DF2's lattice (a = 3.497 Å), and is 6.1 Å thick, with its lowest 50% of atoms held. It's a magnet in rev-vdW-DF2, with up to 0.7 μB on an atom, and the learned potentials that proposed its structures take no spin. In rev-vdW-DF2's tests of this slab with Cl, CO and an adatom, a finer k-mesh than the energies' moved an energy of adsorption by up to 0.01 eV (0.8%), a wider cell (where the site was the same) by 0.007 eV (0.4%), and more held layers by 0.01 eV (0.6%), where the percentages are of those energies' mean size. r²SCAN+rVV10 makes the clean slab a stronger magnet than rev-vdW-DF2 does (0.81 μB an atom against 0.65), and can stand apart on it: counted from CH₄ and H₂, it puts a C atom 0.48 eV higher, against at most 0.13 on the pure metals without spin.", "method": "Plane-wave PAW DFT. rev-vdW-DF2 made the structures and vibrations, from starts that learned potentials proposed, and r²SCAN+rVV10, optB88-vdW and RPBE are single points on those structures. optB88-vdW is close kin to rev-vdW-DF2, so their agreement shows little, and RPBE has no dispersion, so it binds large fragments too weakly. A star marks what is adsorbed. Each fragment is alone in its cell on a clean face, where a film that grows is crowded and rough. Energies are electronic, with no zero-point energy unless they say so. The slab is Ni64, with its lowest 32 atoms held, in a cell of 0.85 nm² by 25 Å, with a dipole correction. Its k-mesh is 2×2 shifted for structures and 3×3 shifted for energies, which are extrapolated from a Gaussian smearing of 0.2 eV. Each energy had a search for lower electronic states. rev-vdW-DF2's also tested for a magnet, and the other methods have spin only where it found one. Free molecules and solids were relaxed in rev-vdW-DF2 too, in cells and meshes of their own, and each method has one cutoff for them and the slab. Atoms count as bonded within 1.22 times the sum of their covalent radii plus 0.1 Å, and hollows of different stacking aren't told apart. Wavenumbers are with the slab held still, so by the reduced mass the stretch of a bond to one of its atoms is too low, by up to about half where that atom is much the lighter.", "search": "The learned potential PET-MAD relaxed 112 starts, which were made by docking it at random sites. It then tried 96 changes to the lowest. Another learned potential relaxed 144 more starts. DFT relaxed 5 of the proposed structures.", "known_errors": ["Against 9 binding energies of H, O and small molecules on Ru, Rh and Ir, derived from measurements, the mean absolute error was 0.33 eV (29% of the mean size) in rev-vdW-DF2, 0.49 (43%) in r²SCAN+rVV10, 0.33 (29%) in optB88-vdW and 0.29 (25%) in RPBE. In rev-vdW-DF2, all of them were too strong. RPBE's error is mostly that of NH₃ and two alkanes, which it binds too weakly or not at all. In rev-vdW-DF2, 7 differences between them of over 0.2 eV (0.61 on average) were 25% off, and 100% had the right sign. So rev-vdW-DF2 missed our pass mark (0.2 eV and 25%, with differences under 50% off and 85% right in sign). Trends between faces are barely tested. No measured case had a halogen, a precursor or a large ligand, or was on Mo or a compound.", "A random 75 early fragments were searched again, about three times as hard and from another seed. In rev-vdW-DF2 that found a state over 0.1 eV lower (3% of a mean formation energy) in 6 of them, by at most 0.8 eV. The larger ones among them had had about 50 to 65 starts on PET-MAD, where later ones have 112."], "first_starts_that_became_something_else_on_PET-MAD": {"CH3C(C)NC* + H*": 1, "cyclo[C(CH3)CHCN]*": 1}, "formation_energy_eV": {"reaction": "4 CH4(g) + NH3(g) → CH3C(CH)NC* + 7.5 H2(g)", "rev-vdW-DF2": 4.7, "r²SCAN+rVV10": 5.31, "optB88-vdW": 4.73, "RPBE": 6.32, "range": "1.62 eV, 31% of their mean size (0.61 eV without RPBE)", "signs": "agree"}, "in_rev-vdW-DF2": {"bonded": "C to 3 Ni (×2); H to 1 Ni", "bonds_to_the_slab_Å": {"C1–Ni(s)": [1.82, 1.89, 1.99], "C4–Ni(s)": [1.99, 2.01, 2.02], "H5–Ni(s)": [1.8]}, "own_bonds_Å": {"C1–N2": 1.29, "N2–C3": 1.36, "C3–C4": 1.43, "C4–H5": 1.15, "C3–C6": 1.49, "C6–H7": 1.1, "C6–H8": 1.1, "C6–H9": 1.1}, "bader_charge_e": -0.72, "bader_charges_e": {"C1": 0.23, "N2": -1.17, "C3": 0.51, "C4": -0.43, "H5": 0.01, "C6": 0.03, "H7": 0.02, "H8": 0.04, "H9": 0.03}, "work_function_eV": {"clean": 5.33, "with_it": 4.75}, "d_band_centre_of_the_bonded_atoms_when_clean_eV": -1.46, "moment_of_the_cell_μB": {"clean": 41.45, "with_it": 39.78}, "largest_move_of_a_slab_atom_Å": 0.12, "wavenumbers_cm-1": "55 82 148 193 220 266 310 356 430 476 529 607 631 884 970 995 1186 1222 1345 1361 1388 1418 1437 2458 2943 2998 3042", "poses_and_their_eV_above_it_on_the_structures_mesh": [["C to 3 Ni (×2); H to 1 Ni", 0.0], ["C to 3 Ni (×2); H to 1 Ni", 0.05], ["C to 3 Ni; C to 2 Ni", 0.05], ["C to 3 Ni (×2); N to 1 Ni; C to 1 Ni", 0.09], ["C to 3 Ni (×2); N to 1 Ni; C to 1 Ni", 0.18]], "structure_Å": "C1 0.00 0.00 1.28; N2 -0.42 -0.29 2.47; C3 -1.06 -1.47 2.61; C4 -1.21 -2.31 1.47; H5 -1.45 -3.38 1.82; C6 -1.56 -1.85 3.97; H7 -2.23 -2.72 3.93; H8 -2.10 -1.00 4.42; H9 -0.71 -2.08 4.64; Ni(s) 0.02 -1.57 0.06; Ni(s) -1.22 0.67 0.01; Ni(s) 1.27 0.61 0.12; Ni(s) -1.21 -3.72 0.06; Ni(s) -2.48 -1.55 0.10"}, "run_times": ["a search for a fragment's poses with the learned potential PET-MAD (73 atoms): 841 s on 16 vCPUs (Intel Xeon).", "relaxations with a learned potential, and not DFT (73 atoms): 22 s on one shared H100.", "rev-vdW-DF2 relaxation of a slab, 6 runs (64 to 73 atoms): 78 to 497 s each on 16 vCPUs (AMD EPYC, Intel Xeon).", "rev-vdW-DF2 single point on a slab, with a search for lower electronic states, 3 runs (64 to 73 atoms): 123 to 347 s each on 16 vCPUs (AMD EPYC, Intel Xeon).", "r²SCAN+rVV10 single point on a slab, with a search for lower electronic states, 2 runs (64 to 73 atoms): 654 to 859 s each on 16 vCPUs (AMD EPYC).", "optB88-vdW single point on a slab, with a search for lower electronic states, 2 runs (64 to 73 atoms): 223 to 463 s each on 16 vCPUs (AMD EPYC, Intel Xeon).", "RPBE single point on a slab, with a search for lower electronic states, 2 runs (64 to 73 atoms): 171 to 187 s each on 16 vCPUs (Intel Xeon).", "rev-vdW-DF2 force constants of an adsorbate by finite differences in the DFT code, 2 runs (73 atoms): 563 to 865 s each on 16 vCPUs (AMD EPYC)."]}